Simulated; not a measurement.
{"formula": "Sc6Pd5Ge", "space_group": "P2/m", "property": "relaxed structure and formation energy", "method": {"name": "r²SCAN", "program": "dft", "known_error": "On alloys and other crystals with few anions or none in our tests, it missed measured formation enthalpies by 0.05 eV per atom and volumes by 1.5% on average. Its competing phases and elements may have used any of our builds. Put on one zero, their energies agreed within 0.13 meV per atom in nine of ten, but about one magnetic run in fifty ended in another state."}, "notes": ["The hull is built from a list of measured and predicted phases of these elements, in the same method. Most of those were relaxed by a learned potential and then loosely by DFT, which in a few left the potential's cell as it was.", "In our tests the cohesive energies of 22 transition metals missed by 0.4 eV per atom on average, and a compound carries its elements' errors in proportion.", "The states at the Fermi level are averaged over about 0.1 eV.", "A label such as Sc1 counts that element's sites, in the structure's order.", "The formation energy is relative to hcp Sc (ferromagnetic in r²SCAN, unlike the real metal; the moments lower that metal by about 40 meV per Sc atom), fcc Pd (ferromagnetic in r²SCAN, unlike the real metal; the moments lower that metal by about 10 meV per Pd atom) and diamond Ge."], "structure": {"cell": {"a": 4.672, "b": 6.585, "c": 7.397, "beta": 108.06}, "sites": [["Sc", "2i", 0, 0.2486, 0], ["Sc", "4o", 0.3323, 0.2488, 0.6658], ["Pd", "1d", 0.5, 0, 0], ["Pd", "2m", 0.1652, 0, 0.3304], ["Pd", "2n", 0.1721, 0.5, 0.3414], ["Ge", "1e", 0.5, 0.5, 0]], "relaxed_in": "r²SCAN", "before_relaxation": {"source": "a guess, made by putting other elements into a known structure and scaling its cell", "space_group": "P2/m", "cell": {"a": 4.814, "b": 6.449, "c": 7.473, "beta": 107.76}, "sites": [["Sc", "2i", 0, 0.247, 0], ["Sc", "4o", 0.3108, 0.2486, 0.6601], ["Pd", "1d", 0.5, 0, 0], ["Pd", "2m", 0.1985, 0, 0.332], ["Pd", "2n", 0.2078, 0.5, 0.3219], ["Ge", "1e", 0.5, 0.5, 0]]}}, "values": {"formation_energy_eV_per_atom": -0.888, "energy_above_hull_meV_per_atom": 28, "cohesive_energy_eV_per_atom": 4.93, "band_gap_eV": 0.0, "states_at_fermi_level_per_eV_per_atom": 0.56, "unenhanced_sommerfeld_coefficient_mJ_per_K2_per_mol_of_atoms": 1.33, "density_g_per_cm3": 6.71, "volume_Å3_per_atom": 18.03, "magnetic_order": "none", "dimensions_of_bonding": 3, "is_polar": false, "nearest_neighbours_Å": {"Sc–Pd": 2.82, "Sc–Ge": 2.86}, "neighbours": {"Sc1": "6 Pd (2 at 2.84, 2 at 2.85 and 2 at 2.92 Å), 2 Ge at 2.86 Å and 6 Sc at 3.27 to 3.33 Å", "Sc2": "7 Pd at 2.82 to 2.87 Å, 1 Ge at 2.87 Å and 6 Sc at 3.28 to 3.33 Å", "Pd1": "8 Sc (4 at 2.85 and 4 at 2.87 Å), 4 Pd (2 at 3.29 and 2 at 3.30 Å) and 2 Ge at 3.29 Å", "Pd2": "8 Sc at 2.84 to 2.87 Å and 6 Pd at 3.29 to 3.35 Å", "Pd3": "8 Sc at 2.82 to 2.92 Å, 4 Pd (2 at 3.23 and 2 at 3.29 Å) and 2 Ge at 3.34 and 3.36 Å", "Ge": "8 Sc (4 at 2.86 and 4 at 2.87 Å) and 6 Pd (2 at 3.29, 2 at 3.34 and 2 at 3.36 Å)"}, "lowest_mixture_of_other_formulas": [{"formula": "ScPd", "space_group": "Pm-3m", "share_of_atoms": 0.767, "formation_energy_eV_per_atom": -0.908, "structure_is_from": "the Materials Project"}, {"formula": "Sc5Ge3", "space_group": "P6_3/mcm", "share_of_atoms": 0.133, "formation_energy_eV_per_atom": -0.919, "structure_is_from": "the Materials Project"}, {"formula": "ScPdGe", "space_group": "P-62m", "share_of_atoms": 0.1, "formation_energy_eV_per_atom": -0.973, "structure_is_from": "the Materials Project"}], "energy_above_that_mixture_meV_per_atom": 28}, "notes_on_the_results": {"notes": ["DFT reaches this structure both by itself and after a learned potential has taken the relaxation's first steps. No distortion of lower symmetry was looked for, except any that an order of spins or orbitals brings, so the crystal may be unstable against one.", "The crystal's structure is within 0.1 Å of space group Cmmm.", "Another structure of this formula, one from Alexandria in space group Immm, lies 1 meV per atom above the crystal, which counts as a tie, and has nearly the same volume.", "No lower state came from starting with parallel or opposed spins."]}, "run_times": {"relaxation_and_ground_state": ["The learned potential PET-MAD, first guess at the structure, which DFT may not use (12 atoms): 11 s on 4 vCPUs (AMD EPYC).", "r²SCAN single point, 4 runs (12 atoms): from 20 s (144 k-points, light settings) to 22 s (160 k-points, light settings) on 4 vCPUs (Intel Xeon), summing to 84 s.", "r²SCAN single point, 9 runs (spin-polarised, light settings): from 9 s (12 atoms, 144 k-points) to 47 s (24 atoms, 80 k-points) on 16 vCPUs, summing to 3.0 min.", "r²SCAN relaxation, 3 runs (12 atoms): from 15 s (72 k-points, 7 steps) to 36 s (400 k-points, 5 steps) on 16 vCPUs (Intel Xeon), summing to 82 s.", "r²SCAN single point with band energies (12 atoms, 192 k-points, bands at 320 k-points): 39 s on 16 vCPUs (Intel Xeon).", "Together these used 86 vCPU-minutes."]}}